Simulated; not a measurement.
{"property": "adsorption energy", "adsorbate": "HCl", "adsorbate_name": "hydrogen chloride", "adsorbate_formula": "HCl", "surface": "TiN(111), with a full layer of NH in the places of the next N", "series": ["Adsorption of the hydrides of Si, P, S and Cl on TiN(111), with a full layer of NH in the places of the next N, changing the element", "Adsorption of the hydrogen halides on TiN(111), with a full layer of NH in the places of the next N, changing the halogen", "Adsorption of chlorinating gases on TiN(111), with a full layer of NH in the places of the next N, changing the gas", "Adsorption of HCl on NHx-ended nitrides, changing the nitride", "Adsorption of HCl on TiN(111), changing how the surface is ended"], "definition": "The energy of the slab with one adsorbate, less those of the relaxed clean slab and the free adsorbate, so that a negative one means binding. It has no zero-point, thermal or spin–orbit term.", "method": "Plane-wave PAW DFT, with a dipole correction and Gaussian smearing of 0.2 eV, extrapolated to none. r²SCAN+rVV10 relaxed the slabs at a cutoff of 570 eV with a shifted 2×2 mesh, and their energies are single points with a shifted 3×3 mesh. rev-vdW-DF2 and vdW-DF2 each relaxed the lowest structure and its references again, with no search of its own (so a looser form may be lower in it) and with the slab scaled to its own lattice, at 510 eV (570 for vdW-DF2). The free adsorbate is in a box, at Γ with 0.01 eV of smearing. The DFT code's cutoffs are the middle of a smooth edge, and its single points have its search for lower electronic states. The slab's runs have no spin.", "slab": "The slab was cut from the bulk crystal, with 7 atomic layers, of which 4 are Ti. The lowest 3 are held at the bulk's places. A held layer of O covers its back. Its cell has 48 Ti, 48 N, 12 H and 12 O, and one adsorbate on one side, which is 1.08 per nm².", "search": "The learned potential PET-MAD with D3 and another learned potential proposed poses from 208 starts and 24 further moves. DFT took a few steps in 16 trials, and went on to relax 9. The search was for the whole molecule, and didn't look for its reactions, whose products may lie much lower. Whichever whole structure was lowest was relaxed further, with a tolerance of 0.005 eV/Å, and 1 that then reacted was dropped, with any similar ones. Starts were put in contact, so a barrier may lie between the gas and a structure here.", "known_errors": "This sort of face wasn't checked against measurements. On others r²SCAN+rVV10 mostly bound small adsorbates too strongly, with mean errors of 23% for atoms, radicals and CO on bare metals, 31% for other molecules there and 41% on bare conducting compounds. Against the RPA on its own structures, on Cu, Ru, Mo and TiN, r²SCAN+rVV10 bound molecules more strongly by 0.42 eV on average (44%, in 38 cases), and atoms and radicals by 0.45 eV (12%, in 17). rev-vdW-DF2 did so by 21% and 13%. In 70 random cases, two searches that were at least as thorough as this one differed by over 0.05 eV in five (by up to 1.2 eV, or about 50%), and in a sixth only one of them found a minimum with the molecule whole. So a lower structure is missed in a few per cent or more. In 25 cases, 1.3 to 2 times the area moved the energy by 0.02 eV on average (1%), and 0.19 at most. On ten metallic faces two more held layers moved CO's and O's energies by 0.06 eV on average (2%), and by 0.13 at most.", "notes": ["The full, ordered layer is an idealised ending."], "adsorption_energy_eV": {"r²SCAN+rVV10": -0.15, "rev-vdW-DF2": -0.14, "vdW-DF2": -0.16}, "agreement": "The 3 functionals agree on the sign. They span 0.02 eV, or 13% of r²SCAN+rVV10's value.", "lower_product_from_another_start": {"about": "So in r²SCAN+rVV10 the whole adsorbate is at best metastable. The barrier to this wasn't calculated and may be high, and other products may lie lower.", "binding": "It is split into Cl (with no bond to the surface) and H (bonded to the surface's N). Within the adsorbate 1 Cl–H bond opened.", "energy_from_the_same_zero_eV": {"r²SCAN+rVV10": -0.75, "rev-vdW-DF2": -0.68, "vdW-DF2": -0.46}}, "in_r²SCAN+rVV10": {"geometry": {"about": "A bond here is a distance within 0.4 Å of the sum of two covalent radii, or 0.3 Å with H.", "binding": "No atom of it is within bonding distance of the surface, and it has no ordinary hydrogen bond.", "pair_that_comes_nearest_to_a_bond_ang": {"adsorbate Cl to surface H": 2.73}, "height_of_its_lowest_Cl_over_the_outermost_N_ang": 3.09, "its_most_changed_bonds_free_and_adsorbed_ang": {"Cl–H": [[1.278, 1.281]]}, "largest_move_in_the_slab_but_for_H_ang": {"Ti": 0.01}, "shortest_distance_to_its_periodic_images_ang": 10.35}, "parts_of_the_energy_eV": {"straining_the_slab": 0.0, "straining_the_adsorbate": 0.0, "joining_the_two_in_those_shapes": -0.15}, "rVV10's_term_within_the_whole_eV": -0.1, "bader_charges_e": {"net_on_the_adsorbate's_atoms": -0.01}, "dipole_of_the_free_adsorbate_debye": 1.12, "work_function_clean_and_covered_eV": [2.49, 2.07], "vibrations": {"about": "Harmonic and unscaled. The slab is fixed. Modes against the surface are rough, and those under 100 cm⁻¹ aren't listed.", "free_per_cm": [2974], "adsorbed_per_cm": [2937, 154, 153], "change_of_zero_point_energy_on_adsorption_eV": 0.02}, "structure": {"about": "In Å, from the slab's nearest atom, with z along the outward normal.", "cell_ang": [[10.347, 0.0, 0.0], [-5.174, 8.961, 0.0], [0.0, 0.0, 27.0]], "adsorbate": ["Cl 1.77 0.00 2.08", "H 1.77 -0.01 3.36"], "nearest_atoms_of_the_slab": ["H 0.00 0.00 0.00", "H 2.66 -1.53 0.00", "H 2.66 1.53 0.00", "N 0.05 0.01 -1.01", "N 2.64 -1.49 -1.01", "N 2.64 1.51 -1.01", "H 0.05 -2.98 0.01", "H 0.05 2.98 0.00", "H 5.21 0.00 0.00", "Ti 0.92 -1.48 -2.08"]}}, "as_the_other_functionals_relaxed_it": {"rev-vdW-DF2": {"lattice_longer_by_percent": 0.1, "distance_from_its_Cl_to_H_ang": 2.76}, "vdW-DF2": {"lattice_longer_by_percent": 2.5, "distance_from_its_Cl_to_H_ang": 2.82}}, "orbital_levels_from_the_vacuum_eV": {"about": "An empty level within 1.2 eV of the vacuum is left out.", "r²SCAN+rVV10": {"free_adsorbate": {"highest_filled": -8.34}}}, "runs_below": "They are those on the slab with its adsorbate, and any that ran out of memory. The references' had like inputs, and are left out with their warnings. The first steps were stopped after six on purpose, which the DFT code can call a failure.", "run_times": ["relaxations with a learned potential, and not DFT (122 atoms): 20 s on one shared H100.", "search for poses with the learned potential PET-MAD-S 1.6.0 and D3 (122 atoms): 901 s on 16 vCPUs (AMD EPYC).", "r²SCAN+rVV10 first steps from several poses in the DFT code, 5 runs (122 atoms): 284 to 899 s each on 8 vCPUs (AMD EPYC).", "r²SCAN+rVV10 relaxation, 8 runs (122 atoms): 95 to 465 s each on 8 vCPUs (AMD EPYC).", "r²SCAN+rVV10 forces at displaced structures, for vibrations, in the DFT code, 2 runs (122 atoms): 580 to 729 s each on 8 vCPUs (AMD EPYC).", "r²SCAN+rVV10 single point, 5 runs (122 atoms): 298 to 485 s each on 8 vCPUs (AMD EPYC).", "rev-vdW-DF2 relaxation, 2 runs (122 atoms): 93 to 119 s each on 8 vCPUs (AMD EPYC).", "rev-vdW-DF2 single point, 2 runs (122 atoms): 186 to 213 s each on 8 vCPUs (AMD EPYC).", "vdW-DF2 relaxation, 2 runs (122 atoms): 106 to 310 s each on 8 vCPUs (AMD EPYC).", "vdW-DF2 single point, 2 runs (122 atoms): 130 s each on 8 vCPUs (AMD EPYC)."]}